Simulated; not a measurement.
{"step": "Mo(CH3NCH2)(N(CH3)2)3* → Mo(N(CH3)2)3* + CH3NCH2*", "face": "hexagonal MoSi₂(10-11)", "about": "Part of a network of reactions for the thermal atomic layer deposition of MoSi2 on itself. The slab was cut from the crystal at rev-vdW-DF2's lattice (a = 4.612, c = 6.600 Å), and is 6.8 Å thick, with its lowest 45% of atoms held and Si outermost. In rev-vdW-DF2 it had the lowest surface energy, by only 0.7%, of 24 endings of 6 low-index faces that aren't polar, each in its smallest cell, at chemical potentials midway between those of the film's equilibria with its two neighbouring solids. In rev-vdW-DF2's tests of this slab with Cl, CO and an adatom, a finer k-mesh than the energies' moved an energy of adsorption by up to 0.02 eV (1.5%), a wider cell (where the site was the same) by 0.02 eV (1.3%), and more held layers by 0.03 eV (2.0%), where the percentages are of those energies' mean size. The solid MoSi2 of a cycle's reactions is the usual form, against which this one's static energy is +0.028 eV an atom in rev-vdW-DF2. The film is taken to be this form of the crystal, though it may grow in another, or be amorphous.", "method": "Plane-wave PAW DFT in our DFT code. rev-vdW-DF2 made the structures and vibrations, from starts that learned potentials proposed, and r²SCAN+rVV10, optB88-vdW and RPBE are single points on those structures. optB88-vdW is close kin to rev-vdW-DF2, so their agreement shows little, and RPBE has no dispersion, so it binds large fragments too weakly. A star marks what is adsorbed. Each fragment is alone in its cell on a clean face, where a film that grows is crowded and rough. Energies are electronic, with no zero-point energy unless they say so. The slab is Mo30Si70, with its lowest 45 atoms held, in a cell of 1.78 nm² by 25 Å, with a dipole correction. Its k-mesh is 2×2 shifted for structures and 2×2 shifted for energies, which are extrapolated from a Gaussian smearing of 0.2 eV. Each energy had a search for lower electronic states. rev-vdW-DF2's also tested for a magnet, and the other methods have spin only where it found one. Wavenumbers are with the slab held still, so by the reduced mass the stretch of a bond to one of its atoms is too low, by up to about half where that atom is much the lighter. Reactants and products are each at their lowest found, and apart, from runs that aren't among those timed here. Atoms count as bonded within 1.22 times the sum of their covalent radii plus 0.1 Å, and hollows of different stacking aren't told apart.", "search": "The learned potential PET-MAD began 18 scans and 40 guesses with the bonds half made, and refined the lowest, which it also tried at 24 other places. Another learned potential climbed from 32 copies of the lowest tops. DFT tried 2 of the lowest paths, and a lower one may exist. Moves between sites and conformers are taken to be faster than the step. One calculator jumped between all these structures, which is the likely cause of any warning on its trajectory's energy.", "known_errors": ["Against 15 barriers of small molecules on Ru, Rh, Ir and NiAl, derived from measurements (three are those of functionals that match molecular beams, one of them RPBE), the mean absolute error was 0.41 eV (46% of the mean size) in rev-vdW-DF2, 0.50 (55%) in r²SCAN+rVV10, 0.35 (39%) in optB88-vdW and 0.16 (18%) in RPBE. On average rev-vdW-DF2 put the 7 from the gas 0.56 eV (77%) too low, the 5 splittings on the surface 0.29 eV (31%) too low and the 3 recombinations 0.28 eV (22%) too high. In rev-vdW-DF2, 29 differences between them of over 0.2 eV (0.87 on average) were 58% off, and 86% had the right sign. So rev-vdW-DF2 missed our pass mark (0.2 eV and 25%, with differences under 50% off and 85% right in sign). RPBE met it. Trends between faces are barely tested. No measured case had a halogen, a precursor or a large ligand, or was on Mo or a silicide.", "In all 26 whole reactions that were checked against tabulated enthalpies (of metal halides, carbonyls and RuO₄), all four methods put the way from the gaseous precursor to the film too far uphill, by a mean 1.6 to 1.9 eV a molecule (47% to 57% of the mean size). Their spread doesn't show this error, and how it's shared among the steps is unknown.", "A random 162 steps were searched again on PET-MAD alone, about three times as hard and from another seed. In rev-vdW-DF2 its top was over 0.1 eV lower (about 14% of a typical barrier) in 24, and that much higher in 11. Only 10 of the lower ones were converged saddles that lead to the products, and those were at most 0.5 eV lower.", "As a test of the program alone, VASP made r²SCAN+rVV10 single points on the same structures for 1099 steps of smaller fragments without spin. Its barriers differed from our DFT code's by a mean 0.004 eV (0.6% of their mean size), and by at most 0.03."], "outcome": "On the lowest proposed path DFT found no saddle, and its start relaxed straight to the products. The top is no stationary point: DFT relaxed it with its reacting coordinates held where PET-MAD's path was highest, and with springs on any other bond within the adsorbate that was about to part.", "top_above_the_reactants_eV": {"rev-vdW-DF2": 0.09, "r²SCAN+rVV10": 0.1, "optB88-vdW": 0.06, "RPBE": -0.06, "range": "0.16 eV, of values near zero (0.04 eV without RPBE)"}, "reaction_energy_eV": {"rev-vdW-DF2": -1.16, "r²SCAN+rVV10": -1.31, "optB88-vdW": -1.14, "RPBE": -1.17, "range": "0.17 eV, 14% of their mean size (0.17 eV without RPBE)", "signs": "agree"}, "rates": {"about": "By transition-state theory, at kT/h over the highest in free energy of the top and the two sides, with no tunnelling, diffusion or count of equivalent paths. Where two fragments meet, a constant is per site, and is to be multiplied by both coverages. The adsorbate's atoms vibrate harmonically on a rigid slab, with imaginary modes and those under 50 cm⁻¹ raised to that, which understates the entropy of what is loosely bound.", "°C": [200, 300, 400], "forward": {"rev-vdW-DF2_zero_point_change_to_the_top_eV": -0.05, "rev-vdW-DF2_prefactor_over_the_top_at_300_°C_per_s": "1.9e+13", "log10_rate_constant_per_s": {"rev-vdW-DF2": [12.8, 13.0, 13.1], "r²SCAN+rVV10": [12.8, 12.9, 13.0], "optB88-vdW": [13.0, 13.1, 13.1], "RPBE": [13.0, 13.1, 13.1], "range": [0.2, 0.2, 0.1], "range_without_RPBE": [0.2, 0.2, 0.1]}}, "backward": {"rev-vdW-DF2_zero_point_change_to_the_top_eV": 0.01, "rev-vdW-DF2_prefactor_over_the_top_at_300_°C_per_s": "2.6e+12", "log10_rate_constant_per_s": {"rev-vdW-DF2": [-1.0, 1.3, 3.0], "r²SCAN+rVV10": [-2.7, 0.0, 1.8], "optB88-vdW": [-0.6, 1.6, 3.2], "RPBE": [-0.9, 1.4, 3.0], "range": [2.1, 1.6, 1.4], "range_without_RPBE": [2.1, 1.6, 1.4]}}}, "in_rev-vdW-DF2": {"apart": {"Mo(CH3NCH2)(N(CH3)2)3*": "Mo to 3 Si; C to 1 Si; N to 1 Si (×2)", "Mo(N(CH3)2)3*": "Mo to 1 Mo and 4 Si; N to 1 Si (×2)", "CH3NCH2*": "C to 1 Si; N to 1 Mo and 1 Si"}, "along_the_path": {"top": {"eV_against_the_top_on_the_structures_mesh": 0.0, "parting_Mo1–N5_Å": 3.32, "bonded": "Mo to 1 Mo and 3 Si; C to 1 Si; N to 1 Si (×3)"}, "after": {"eV_against_the_top_on_the_structures_mesh": -0.01, "parting_Mo1–N5_Å": 3.33, "bonded": "Mo to 1 Mo and 3 Si; C to 1 Si; N to 1 Si (×3)"}}, "at_the_top": {"bonds_to_the_slab_Å": {"Mo1–Si(s)": [2.48, 2.55, 2.58], "Mo1–Mo(s)": [3.2], "C2–Si(s)": [1.93], "N5–Si(s)": [1.79], "N23–Si(s)": [1.83], "N32–Si(s)": [1.84]}, "own_bonds_Å": {"C2–N5": 1.46, "N5–C6": 1.46, "Mo1–N14": 1.98, "C10–N14": 1.45, "N14–C15": 1.45, "Mo1–N23": 2.19, "C19–N23": 1.48, "N23–C24": 1.47, "Mo1–N32": 2.43, "C28–N32": 1.47, "N32–C33": 1.48}, "bader_charge_e": -2.05, "bader_charges_e": {"Mo1": 0.97, "C2": -0.33, "N5": -1.37, "C6": 0.33, "C10": 0.33, "N14": -1.04, "C15": 0.35, "C19": 0.29, "N23": -1.34, "C24": 0.3, "C28": 0.3, "N32": -1.32, "C33": 0.3}, "work_function_eV": {"clean": 5.08, "with_it": 3.81}, "d_band_centre_of_the_bonded_atoms_when_clean_eV": -0.1, "largest_move_of_a_slab_atom_Å": 0.73, "wavenumbers_cm-1": "52 70 73 81 91 104 125 136 148 167 169 178 186 193 217 227 238 241 254 268 270 279 280 288 292 309 315 326 350 358 390 408 473 478 504 518 537 602 687 884 893 921 931 1001 1010 1026 1052 1065 1067 1071 1087 1095 1106 1110 1118 1119 1126 1138 1146 1200 1204 1209 1223 1376 1377 1378 1383 1395 1401 1402 1407 1412 1415 1418 1422 1423 1427 1436 1439 1441 1442 1445 1449 1455 1460 2805 2852 2868 2871 2880 2884 2901 2906 2910 2913 2946 2953 2955 2968 2972 2976 2983 2988 3002 3026 3030 3042 3097", "structure_Å": "Mo1 0.00 0.00 1.33; C2 2.82 -2.84 1.54; H3 2.33 -3.24 2.44; H4 3.80 -3.38 1.46; N5 3.00 -1.40 1.58; C6 3.80 -0.91 2.70; H7 3.28 -1.09 3.66; H8 4.79 -1.40 2.74; H9 3.96 0.18 2.60; C10 0.45 -1.92 3.48; H11 -0.36 -2.26 4.15; H12 1.41 -2.17 3.98; H13 0.39 -2.50 2.55; N14 0.35 -0.50 3.22; C15 0.25 0.24 4.46; H16 1.17 0.12 5.06; H17 -0.59 -0.14 5.08; H18 0.09 1.30 4.28; C19 -2.48 -1.49 2.44; H20 -3.56 -1.71 2.33; H21 -1.92 -2.34 2.05; H22 -2.26 -1.35 3.51; N23 -2.15 -0.25 1.70; C24 -2.97 0.85 2.24; H25 -2.64 1.07 3.28; H26 -4.03 0.56 2.25; H27 -2.86 1.74 1.62; C28 1.65 2.55 2.41; H29 1.94 3.61 2.27; H30 2.34 1.92 1.82; H31 1.76 2.30 3.47; N32 0.27 2.33 1.96; C33 -0.64 3.22 2.71; H34 -1.65 3.21 2.28; H35 -0.70 2.96 3.78; H36 -0.26 4.26 2.64; Mo(s) 1.72 0.90 -1.21; Si(s) 0.33 -1.27 -0.86; Si(s) -2.08 -0.54 -0.11; Si(s) -0.20 2.19 0.18; Si(s) 1.79 -3.15 -0.06; Si(s) 3.33 -0.69 -0.02"}}, "notes": ["Whatever has over nine atoms other than H is in a wider cell than the rest. Each energy is taken against its own cell's clean slab.", "In RPBE the top lies below the reactants or the products, so the barrier is only the rise to the higher of those."], "run_times": ["a search for a fragment's poses with the learned potential PET-MAD (136 atoms): 1,498 s on 16 vCPUs (AMD EPYC).", "a search for a step's saddles with the learned potential PET-MAD (136 atoms): 3,063 s on 16 vCPUs (Intel Xeon).", "rev-vdW-DF2 search for a saddle and its ends in our DFT code, with the learned potential PET-MAD choosing the steps, 2 runs (136 atoms): 1,097 to 4,063 s each on 16 vCPUs (AMD EPYC, Intel Xeon).", "rev-vdW-DF2 relaxation of a slab in our DFT code (100 atoms): 159 s on 16 vCPUs (Intel Xeon).", "rev-vdW-DF2 single point on a slab in our DFT code, with a search for lower electronic states, 3 runs (100 to 136 atoms): 22 to 442 s each on 16 vCPUs (AMD EPYC, Intel Xeon).", "r²SCAN+rVV10 single point on a slab in our DFT code, with a search for lower electronic states, 2 runs (100 to 136 atoms): 117 to 448 s each on 16 vCPUs (AMD EPYC, Intel Xeon).", "optB88-vdW single point on a slab in our DFT code, with a search for lower electronic states, 2 runs (100 to 136 atoms): 34 to 59 s each on 16 vCPUs (AMD EPYC, Intel Xeon).", "RPBE single point on a slab in our DFT code, with a search for lower electronic states, 2 runs (100 to 136 atoms): 27 to 114 s each on 16 vCPUs (AMD EPYC, Intel Xeon).", "searches for saddles and their ends with a learned potential, and not DFT (136 atoms): 33 s on one shared H100.", "rev-vdW-DF2 force constants of an adsorbate by finite differences in our DFT code, 6 runs (136 atoms): 765 to 1,592 s each on 16 vCPUs (AMD EPYC, Intel Xeon)."]}